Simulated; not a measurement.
{"formula": "CaLa4Si3O13", "space_group": "P6_3", "property": "orbital make-up of the electronic states", "method": {"name": "r²SCAN, with Löwdin's projections of the states", "program": "our DFT code", "known_error": "In our tests on 61 crystals, our DFT code and VASP agreed within 0.05 eV on a centre and 1 point on a share nine times in ten, but another choice of orbitals often changes a share by 10 to 60% of itself, and typically moves a centre by 0.1 eV, or by 0.3 for an early metal's d and 0.7 for a metal's p."}, "notes": ["Our DFT code projects the states on free atoms' orbitals, made orthogonal by Löwdin's method, and our own script averages over energy, so counts and shares are approximate.", "A shell's centre is the mean energy of the middle 80% of its filled states, over all its element's atoms, and its marks are the means around their 10% and 90% points. Its count includes its share of the bonds, so a formally empty shell has one too.", "What a shell has below the lowest energy that is counted, as in the 2s bands of N, O and F, is left out, so its count can be short.", "Energies are from the valence-band top, and states are counted down to −12 eV. A shell may have gaps between its marks, so its centre is a mean and needn't be a level. Weight in a distant band can pull a mark far out, and the centre too.", "The shares of the highest filled and the lowest empty state are means over any states that are degenerate with them. Those within 0.3 eV can differ, since a flatter band nearby can outweigh that state.", "The rest of the states lies in shells that aren't named, such as most elements' outer s, or in no orbital, as between the atoms. Most metals' empty p shells aren't projected on, so their neighbours' counts and shares take in part of that weight.", "The empty d shell of Ca is projected on for the shares, and not for the counts.", "The d shells of Ca and La are wide enough to take in part of the neighbours' states, so their weight in the filled states can be too high.", "The f shell of La is empty in the free atom, so its count is mixed in from other states, and its weight in the filled states depends much on the projection.", "r²SCAN puts the empty f levels of La too low, so their share of the lowest empty states can be too high.", "The remaining notes are on the crystal's structure and ground state.", "The gap in r²SCAN is typically 20 to 30% too narrow, by our tests."], "structure": {"cell": {"a": 9.653, "c": 7.143}, "sites": [["Ca", "2b", "1/3", "2/3", 0.0074], ["La", "2b", "1/3", "2/3", 0.5063], ["La", "6c", 0.0141, 0.769, 0.2539], ["Si", "6c", 0.0301, 0.6268, 0.7524], ["O", "2a", 0, 0, 0.212], ["O", "6c", 0.0713, 0.7541, 0.9237], ["O", "6c", 0.1023, 0.7379, 0.5648], ["O", "6c", 0.1285, 0.5314, 0.7724], ["O", "6c", 0.1619, 0.4906, 0.2421]], "relaxed_in": "r²SCAN", "starting_structure": "a calculated one from the Materials Project"}, "values": {"filled_shells": {"La 5d": {"electrons_per_atom": 1.1, "centre_eV": -2.4, "lower_mark_eV": -4.5, "upper_mark_eV": -0.8}, "La 4f": {"electrons_per_atom": 0.2, "centre_eV": -1.43, "lower_mark_eV": -3.8, "upper_mark_eV": -0.4}, "Si 3p": {"electrons_per_atom": 0.9, "centre_eV": -3.74, "lower_mark_eV": -4.3, "upper_mark_eV": -2.5}, "O 2p": {"electrons_per_atom": 5.0, "centre_eV": -2.04, "lower_mark_eV": -4.4, "upper_mark_eV": -0.6}}, "shares_within_0.3_eV_of_the_valence_band_top_percent": {"O 2p": 90, "La 5d": 3, "La 4f": 2, "the rest": 3}, "shares_within_0.3_eV_of_the_conduction_band_bottom_percent": {"La 4f": 89, "La 5d": 7, "O 2p": 1, "Ca 3d": 1, "the rest": 2}, "shares_of_the_highest_filled_state_percent": {"O 2p": 92, "La 5d": 3, "La 4f": 2, "the rest": 3}, "shares_of_the_lowest_empty_state_percent": {"La 4f": 55, "La 5d": 8, "O 2p": 2, "Ca 3d": 2, "Si 3p": 1, "the rest": 32}}, "ground_state": {"method": "r²SCAN", "program": "our DFT code", "energy_above_hull_meV_per_atom": 0, "magnetic_order": "none"}, "run_times": {"this_property": ["Our DFT code, r²SCAN single point with density of states, 2 runs (42 atoms, 36 k-points, 392-point k-mesh for the density of states): 1.9 to 2.0 min each on 16 vCPUs (AMD EPYC).", "Of these, the runs added for the analysis of the shells (methods run: r²SCAN) used 32 vCPU-minutes.", "Of these, the runs added for the analysis of the band edges (methods run: r²SCAN) used 30 vCPU-minutes.", "A calculation may also rest on runs that weren't added for it."]}}